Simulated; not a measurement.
{"formula": "CaPt2In5", "space_group": "Immm", "property": "optical response and colour of a metal", "method": {"name": "r²SCAN", "program": "dft", "known_error": "In our tests on 21 metals, its reflectance near 633 nm missed the measured one by 4 percentage points in the median, but by 19 to 28 in copper, TiN and AuAl₂, and in an earlier test by 38 in VN."}, "notes": ["The spectrum is that of independent particles, without local fields or spin–orbit coupling. The free electrons' damping isn't calculated, but taken as 0.1 eV. The transitions between bands are smeared by 0.1 eV, and their lifetimes, which would smooth peaks and dips, are left out.", "A reflectance is a flat surface's at normal incidence, and the colour is that of its mirror reflection in daylight. They and ε are means over polarisations. The film is free-standing and has that mean ε, and the sunlight is AM1.5G. The sphere is far smaller than the wavelength, and a value for a range is a mean over photon energy.", "The lowest plasmon is taken as the first energy at which ε₁ rises through zero with an ε₂ under 2, or under 5 if that zero is sharp. The strongest peak of energy loss can lie far higher. Over 8 eV ε₁ often grazes zero, so the plasmon can be many eV wide, and another zero could have counted. Its energy hasn't been tested against measurement."], "structure": {"cell": {"a": 4.239, "b": 8.212, "c": 10.526}, "sites": [["Ca", "2a", 0, 0, 0], ["Pt", "4j", 0.5, 0, 0.2474], ["In", "2d", 0.5, 0, 0.5], ["In", "8l", 0, 0.1956, 0.3482]], "relaxed_in": "r²SCAN", "starting_structure": "a calculated one from the Alexandria database"}, "values": {"unscreened_plasma_energy_of_free_electrons_eV": 4.83, "least_unscreened_plasma_energy_over_polarisations_eV": 4.57, "polarisation_of_plasmon_and_onset": "along a", "lowest_plasmon_eV": 12.35, "interband_onset_eV": null, "reflectance_percent": {"450 nm": 59, "550 nm": 63, "633 nm": 65, "650 nm": 66}, "permittivity_at_633_nm": {"ε1": -10, "ε2": 23}, "interband_ε2": {"0.5 eV": 35, "0.75 eV": 37, "1 eV": 40, "1.25 eV": 35, "1.5 eV": 30, "2 eV": 22, "3 eV": 12, "5 eV": 5.0}, "plasmonic_quality_−ε1/ε2_at_633_nm": 0.43, "colour_CIELAB": {"L*": 83, "a*": 1, "b*": 3, "C*": 3}, "sunlight_absorbed_by_an_opaque_piece_percent": 36, "daylight_through_a_10_nm_film_percent": 21, "width_of_hyperbolic_range_eV": 0.0, "absorption_of_a_small_sphere_in_water_um2_per_um3": {"400 to 700 nm": 15, "700 to 1350 nm": 4.1}, "mean_interband_ε2_from_800_to_2500_nm": 35}, "ground_state": {"method": "r²SCAN", "program": "dft", "energy_above_hull_meV_per_atom": 79, "magnetic_order": "none"}, "notes_on_the_results": {"notes": ["The free electrons' plasma energy is 4.83 eV (5.3 along a, 4.6 along b and 4.6 along c). The plasmon is given for light polarised along a, where the crystal conducts best. That polarisation's ε₁ first rises through zero at 1.50 eV, but with an ε₂ of 29 that is too damped to count as a plasmon. The lowest zero that is sharp, or has little loss, is the plasmon at 12.35 eV.", "Up to 8 eV, the mean ε₂ of the transitions between bands has a local peak of 42 at 1.0 eV. For light polarised along a, the ε₂ of the transitions between bands is already over 1 at 0.3 eV, the lowest energy that is looked at, so no onset is given. A clear window, in which it stays under 1 just above the plasmon, is looked for only where the plasmon lies under 5 eV.", "At 633 nm, depending on the polarisation, it reflects 61% along a, 67% along b and 67% along c, a contrast of 6 points.", "The absorption of a small sphere of it in water has no strong, clear peak between 0.5 and 5 eV, but rises to 104 μm² per μm³ by 5 eV. The sphere's plasmon needs ε₁ near −3.5 and a small ε₂.", "From 0.65 eV to 1.14 eV, ε₁ is negative for one polarisation and positive for another, and that is the widest of several such stretches. But to count as hyperbolic it has to be larger in size than ε₂ in both, and no such range is 0.05 eV wide. Within that stretch it comes nearest at 1.07 eV, where ε is −4.1 + 36i along a, 8.7 + 54i along b and −6.6 + 42i along c."]}, "run_times": {"this_property": ["r²SCAN single point with independent-particle optics (8 atoms, 320 k-points, 80-point k-mesh for the optics, 124 bands, k·p interpolation between the k-points): 68 s on 4 vCPUs (AMD EPYC)."]}}